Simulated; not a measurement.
{"formula": "ScB12", "space_group": "Fm-3m", "property": "surface energy and work function", "of": {"face": "(1 1 1)", "terminations": ["6 B, with 3 B at 1.45 Å beneath it as cut", "3 B, with Sc at 0.69 Å beneath it as cut"]}, "method": {"name": "r²SCAN on a slab", "program": "dft", "known_error": "In our r²SCAN tests, work functions were 0.2 eV too low on average and up to 0.7 (37 faces of 16 crystals), and five elements' mean surface energies within 21% of measurement; compounds' are untested."}, "notes": ["The surface stress is rough: in our test on one face of a metal, it went from 0.8 to 1.9 N/m with the mesh and the thickness.", "The cut breaks 25.3 B–B (1.77 Å) and 25.3 Sc–B (2.75 Å) bonds per nm², for the two new faces together.", "The slab's two sides differ, so its energy and stress are their means, and any pair of numbers is in the order of the terminations.", "The slab is bare and stoichiometric. A learned potential (PET-OMat) chose its cut and starting positions, from which r²SCAN relaxed it, with its middle held. A reconstruction may have been missed, and no other thickness was tried."], "values": {"mean_surface_energy_J_per_m2": 3.14, "work_function_eV": [6.15, 5.17], "mean_tensile_surface_stress_averaged_over_directions_N_per_m": 1.0, "outer_atoms_move_out_from_slab_middle_A": [{"B": 0.01}, {"B": -0.15}]}, "structure": {"cell": {"a": 7.4}, "sites": [["Sc", "4a", 0, 0, 0], ["B", "48i", 0.5, 0.1693, 0.1693]], "relaxed_in": "r²SCAN", "starting_structure": "a measured one from the Crystallography Open Database", "slab": {"atoms": 39, "thickness_A": 12.8, "surface_cell": {"a": 5.23, "b": 5.23, "gamma": 120.0}}}, "ground_state": {"method": "r²SCAN", "program": "dft", "energy_above_hull_meV_per_atom": 0, "magnetic_order": "none"}, "run_times": {"this_property": ["The learned potential PET-OMat, first guess at the structure, which DFT may not use (13 atoms): 7 s on 4 vCPUs (AMD EPYC).", "The learned potential PET-OMat, screening and relaxations of candidate slabs, 3 runs (at most 112 atoms): from 99 s (1 face) to 5.8 min (7 faces) on 16 vCPUs, summing to 9.7 min.", "r²SCAN relaxation in a fixed cell, 3 runs (cell with vacuum): from 30 s (39 atoms, 49 k-points, 5 steps) to 3.8 min (104 atoms, 21 k-points, 7 steps) on 16 vCPUs, summing to 5.8 min.", "r²SCAN single point, 4 runs: from 14 s (39 atoms, 121 k-points, cell with vacuum) to 79 s (104 atoms, 44 k-points, cell with vacuum) on 16 vCPUs (AMD EPYC), summing to 2.5 min.", "r²SCAN single point, 2 runs (13 atoms): 31 s (1,936 k-points) and 36 s (2,178 k-points) on 4 vCPUs (AMD EPYC).", "Together these used 4.9 vCPU-hours.", "These runs were for 3 cuts of its faces together."]}}